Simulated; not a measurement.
{"formula": "Sn6SbTe3Se2", "space_group": "C2/m", "property": "electric field gradients and quadrupole couplings", "method": {"name": "r²SCAN+rVV10", "program": "dft", "known_error": "In our tests on 74 crystals, 83 quadrupole couplings of various elements lay typically 10% from the measured ones, and within 25% four times in five, though small ones can be far off."}, "notes": ["The gradients are for atoms at rest. Vzz is the tensor's principal value of largest size. A coupling is the size of eQVzz/h, for the isotope's tabulated quadrupole moment Q (Stone, IAEA, INDC(NDS)-0833, 2021). A site's number counts its element's sites in the structure's order.", "Spin–orbit coupling is left out, which can move the gradients at and beside Sn, Sb and Te. In our tests it moved some heavy elements' by next to nothing, and Bi's in Bi₂Se₃ by over half."], "caution": "Some of these results are doubtful; see the notes after them.", "values": {"sites": {"Sn1": {"Vzz_1e21_V_per_m2": -9.32, "asymmetry": 0.02}, "Sn2": {"Vzz_1e21_V_per_m2": -9.2, "asymmetry": 0.02}, "Sb": {"Vzz_1e21_V_per_m2": -4.27, "asymmetry": 0.72, "Vzz_axis": "at 56° to its shortest bond (to Sn)", "isotope": "121Sb", "quadrupole_coupling_size_MHz": 56.1, "highest_NQR_line_MHz": 15.5}, "Te1": {"Vzz_1e21_V_per_m2": 7.52, "asymmetry": 0.28}, "Te2": {"Vzz_1e21_V_per_m2": 3.97, "asymmetry": 0.26}, "Se": {"Vzz_1e21_V_per_m2": -1.67, "asymmetry": 0.52}}}, "structure": {"cell": {"a": 7.548, "b": 13.09, "c": 7.544, "beta": 109.35}, "sites": [["Sn", "4i", 0.2544, 0, 0.7612], ["Sn", "8j", 0.2455, 0.1678, 0.234], ["Sb", "2a", 0, 0, 0], ["Te", "2d", 0, 0.5, 0.5], ["Te", "4h", 0, 0.162, 0.5], ["Se", "4g", 0, 0.3311, 0]], "relaxed_in": "r²SCAN+rVV10", "starting_structure": "a calculated one from the Alexandria database"}, "ground_state": {"method": "r²SCAN+rVV10", "program": "dft", "energy_above_hull_meV_per_atom": 39, "magnetic_order": "none"}, "notes_on_the_results": {"notes": ["At Sb, a coarser mesh of k-points changes the gradient by 11%.", "By Löwdin's projections, Sb's p orbital along the axis of Vzz holds 1.19 electrons, and the two across it 1.15 each on average. These counts move charge from anions to cations, so they compare only between sites with like neighbours, and to about 0.03 electron. In our tests an imbalance of under 0.2 electron followed the gradient poorly.", "At Sn1, Sn2, Te1, Te2 and Se, a coarser mesh of k-points may change the gradient by up to a quarter, or by 0.04 × 10²¹ V/m² where it is small."]}, "run_times": {"this_property": ["r²SCAN+rVV10 single point with electric field gradients, 2 runs (12 atoms): 17 s (294 k-points) and 25 s (576 k-points) on 16 vCPUs (AMD EPYC).", "r²SCAN+rVV10 single point (12 atoms, 294 k-points): 39 s on 16 vCPUs (Intel Xeon).", "Together these used 22 vCPU-minutes."]}}